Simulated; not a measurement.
{"formula": "CaSiN2", "space_group": "Pbca", "property": "point defect", "of": {"defect": "Ca vacancy", "site": ["Ca", "8c", 0.241, 0.509, 0.5651]}, "method": {"name": "HSE06 supercell at one k-point, with the atoms held where r²SCAN left them after a search in PBEsol, and corrected for its size", "program": "VASP 6.6.1, with our DFT code for the band gap and the permittivities, and pydefect 0.10.1 for the correction", "known_error": "This sort of defect wasn't checked systematically, but donors' levels deeper than 0.1 eV were 0.3 eV from measured ones on average, and anion vacancies' 0.5 eV; it binds localised holes less deeply than our study in r²SCAN, by up to 2 eV in the widest gaps."}, "notes": ["At a charge of 0 or above, the vacancy's holes can bond the anions around it in many ways. So further starting structures brought those anions together, or moved one towards the empty site. The most promising new structures, if any, were also relaxed in r²SCAN, and count where it finds them clearly lower. A still lower one isn't ruled out.", "Only the nearest neighbours are listed, so longer bonds may be left out.", "The remaining notes are on the crystal's structure and ground state.", "A real form can lie above another if it is made at high pressure or temperature. DFT can also misrank two forms, as r²SCAN puts rutile above anatase, and hcp Co above bcc.", "The gap in r²SCAN is typically 20 to 30% too narrow, by our tests."], "caution": "Some of these results are doubtful; see the notes after them.", "values": {"host_band_gap_eV": 4.75, "stable_charges": null, "transition_levels": [{"charges": "+2/-1", "above_valence_band_eV": null, "below_conduction_band_eV": null}, {"charges": "-1/-2", "above_valence_band_eV": null, "below_conduction_band_eV": null}]}, "structure": {"cell": {"a": 5.121, "b": 10.196, "c": 14.788}, "sites": [["Ca", "8c", 0.1521, 0.2257, 0.1875], ["Ca", "8c", 0.241, 0.509, 0.5651], ["Si", "8c", 0.1837, 0.23, 0.4373], ["Si", "8c", 0.2272, 0.5163, 0.812], ["N", "8c", 0.0949, 0.5232, 0.2156], ["N", "8c", 0.1486, 0.7231, 0.0354], ["N", "8c", 0.1953, 0.5732, 0.4091], ["N", "8c", 0.2234, 0.1799, 0.8382]], "relaxed_in": "r²SCAN", "starting_structure": "a measured one from the Crystallography Open Database"}, "ground_state": {"method": "r²SCAN", "program": "our DFT code", "energy_above_hull_meV_per_atom": 14, "magnetic_order": "none"}, "notes_on_the_results": {"notes": ["Charges from +2 to −2 were calculated, in a supercell of 128 atoms whose images lie 10.2 Å apart. There, at one mean-value k-point, away from Γ, VASP relaxed 36 defect structures with PBEsol, and then, with r²SCAN, the best at each charge that the defect held. A relaxation stops, often at its first step in the second functional, once it is predicted to gain under 4 meV more in the first or 8 meV in the second, and that gain is counted. One that runs out of steps may have up to 50 meV left. The size correction (after Kumagai and Oba) uses a static permittivity of 10.9 to 17.4 by axis. Of two sites it is on the one that is lowest at a charge of −2, by 0.29 eV in PBEsol. Its other charges were started only there, and on another site its levels may differ.", "VASP then ran HSE06 on five of the defect's structures and on the perfect cell, with the atoms held. Those are the states that were stable in r²SCAN or might become so, and the hybrid hasn't tested any other charge. The valence-band top is the perfect cell's highest level, moved by r²SCAN's step from its k-point to the true top, and the gap of 4.7 eV is HSE06's by our DFT code.", "As the Fermi level rises through the gap, the defect's charge seems to go from +2 to −1, then −2. (+2/−1) isn't settled: at a charge of −1, the study in r²SCAN, with self-interaction taken out, traps its hole, and the hybrid binds it less than that study does, and by under 0.6 eV if at all, on a structure from that study. The charge of +2 may not be stable at all, since the state at a charge of 0 may lie lower. (−1/−2) isn't settled: at a charge of −1, the study in r²SCAN, with self-interaction taken out, traps its hole, and the hybrid binds it less than that study does, and by under 0.6 eV if at all, on a structure from that study.", "Counting from the valence-band top, the study from r²SCAN's energies, in the same gap, has (+2/−1) unsettled at 0.23 eV; (−1/−2) at 0.83 eV. That study's energy at a charge of −1 isn't plain r²SCAN's, whose self-interaction tends to spread a carrier. The trapped hole's energy is taken from its orbital, as calculated in the same structure without that carrier. Not all of that study's levels are settled.", "At a charge of −2, its 5 nearest N (at first 2.40 to 2.81 Å away) move by up to 0.3 Å outwards. At a charge of +2, one N atom nearby moves 2.1 Å, into the empty site, and then has 1 N at 1.29 Å.", "At a charge of +2, HSE06 leaves a force of 1.3 eV/Å, net of any in the perfect cell, on an atom, so that state might gain up to some tenths of an eV by relaxing. With self-interaction taken out, the study in r²SCAN traps a hole 0.83 eV from the valence-band top, at a charge of −1. Methods can differ by half an eV or more on such a carrier, even on one structure.", "These further numbers aren't settled. A state at a charge of −1 isn't counted, since a carrier is bound less than in r²SCAN with its self-interaction taken out. If it is counted, then by HSE06's own states, at +2, +1, 0, −1 and −2, (0/−1) lies 0.66 eV inside the valence band, (+2/−1) lies 0.28 eV above the valence-band top and (−1/−2) lies 0.51 eV above the valence-band top.", "HSE06 often makes so wide a gap too narrow, by a few tenths of an eV or, in the widest, by over 2 eV, so levels may lie further from one edge or both than is given, and one just inside the true gap may be missed.", "The remaining notes are on the crystal's structure and ground state.", "The crystal lies 14 meV per atom above another structure of this formula, one from our own calculations in space group P2_12_12_1."]}, "run_times": {"this_property": ["Our DFT code, r²SCAN single point (64 atoms, 16 k-points): 15 s on 16 vCPUs (AMD EPYC).", "Our DFT code, HSE06 single point with band energies (64 atoms, 8 k-points, bands at 1 k-point): 3.4 min on 32 vCPUs (AMD EPYC).", "Our DFT code, r²SCAN single point with band energies (64 atoms, 30 k-points, bands at 4 k-points): 25 s on 16 vCPUs (AMD EPYC).", "Our DFT code, r²SCAN DFPT Γ-point phonons, permittivity and Born charges with their ground state (64 atoms, 16 k-points, further k-points of its own for the field's response): 5.7 min on 16 vCPUs (AMD EPYC).", "pydefect, finite-size charge corrections, 39 runs: 2 to 14 s each on 4 vCPUs (AMD EPYC), summing to 2.6 min.", "Its runs, timed or not, include those on the perfect crystal, and the semilocal search for the defect's structures."]}}